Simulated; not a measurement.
{"material": "amorphous SiO₂/largely crystalline HfO₂ with an oxide layer of 75% Sr and 25% In", "family": "dipole layers between amorphous silica and largely crystalline hafnia", "design": {"dopant": "Sr", "codopant": "In", "share": 25}, "added_cations_1e14_per_cm2": {"In": 1.81, "Sr": 5.44}, "method": "Learned potentials made this structure. NEP89 quenched the two films, and PET-MAD relaxed them, and then, with every mass set to 25 u, melted the middle of the stack at 5000 K, held it at 3200 K for 4.5 ps, cooled it to 1400 K in 9 ps and then to 100 K, and relaxed it. r²SCAN at 500 eV (PAW, Γ point, dipole correction) then relaxed it for up to 12 steps, towards 0.12 eV/Å. Atoms tagged 0 stayed where the potentials put them, and those tagged 2 moved as one body. The undoped stacks' and crystalline oxides' values were calculated beforehand in the DFT code, with the same PAW files. A threshold shift is the vacuum step of a blank, which is the same stack with a layer of HfO₂, less this stack's.", "check_against_measurements": "This method missed its check: for six elements, differences between mean shifts were 0.32 V off, where 0.25 was allowed and predicting no change gives 0.44. That supports a large change's direction, and not its size. The other quantities are unchecked. No measured shift was compared for In. Measured with Sr alone, in other stacks: the most negative of five caps of unknown dose (Kirsch et al., Applied Physics Letters, 2008), whose shifts were 0.25 to 0.6 V in size (Sivasubramani et al., VLSI Symposium 2007).", "limits": "There is no silicon channel, gate metal or fixed charge, and the layer was put at the interface by hand. The potentials have no explicit long-range electrostatics. PET-MAD's energies favour large dipoles more than r²SCAN's do, so it probably exaggerates differences between layers. The slab's free faces can set its gap. The melt's height is fixed by an assumed volume for each oxide, which the added thickness mostly repeats.", "note": "This is one small glass. Its step scatters from glass to glass by 0.6 to 1.2 V, depending on the layer, so only the mean of many is a prediction. A state's shares are as the DFT code divides it among the atoms, and another division would give other shares.", "zero_of_the_shifts": "The blank only adds HfO₂ to HfO₂, which should shift nothing, yet its vacuum step lies 0.26 ± 0.05 V from that of the stack with no layer, for an unknown cause. So the zero of these shifts is unsure by about that much, and those from the blank were mostly more negative than the measured ones.", "threshold_shift_of_all_cells_V": {"mean": -1.067, "standard_error": 0.08, "cells": 127, "mean_from_the_stack_with_no_layer": -0.805}, "r2SCAN": {"vacuum_step_hafnia_less_silica_eV": -0.85, "slab_gap_eV": 3.59, "highest_filled_state_shares": {"Si": 0.02, "O": 0.95, "Hf": 0.02, "Sr": 0.01, "In": 0.0}, "lowest_empty_state_shares": {"Si": 0.06, "O": 0.59, "Hf": 0.05, "Sr": 0.07, "In": 0.22}, "threshold_shift_V": -0.766, "largest_force_left_eV_per_angstrom": 0.11, "dopants": {"In": {"effective_coordination_number": 3.96, "oxygen_bond_angstrom": 2.057, "share_of_its_oxygens_on_Si": 0.5, "share_of_its_oxygens_on_Hf": 0.5}, "Sr": {"effective_coordination_number": 5.54, "oxygen_bond_angstrom": 2.526, "share_of_its_oxygens_on_Si": 0.52, "share_of_its_oxygens_on_Hf": 0.52}}, "Si_O_Si_bridges": 43, "oxygens_on_one_Si": 10, "O_O_bonds": 0}, "structure_from_the_learned_potentials": {"cell_angstrom": [10.5, 10.5, 29.0], "elements": "Si O Si O O O O O O Si O O O O Si Si O Si O Si O O O O Si O Si Si O O Si O O Si Si Si O O O Si O Si O O O Si Si Si Si O O O O O O O O O O O Si Si O O Si O O Si O O O O Hf O O O O O O O O O O O Hf Hf Hf O Hf O O O O O Hf Hf O O Hf O Hf O O O Hf O O O O Hf Hf O O Hf O O O O Hf Hf O O Hf Hf O O Hf O O Hf O O O Hf Hf O O O Hf O Hf O Hf O Sr Sr Sr Sr O O In O O Sr O O O In O Sr O", "tags": "11101010110010101110000110000110000010011010110111100110111000100001110011112122211211121222111221212222121122212221211121121112211112211221222211111111111111111", "positions_angstrom": [[6.822, 9.08, 11.092], [0.095, 0.818, 10.495], [2.381, 8.545, 11.781], [9.895, 1.526, 6.299], [7.184, 3.0, 10.221], [2.95, 8.216, 5.577], [3.402, 8.366, 13.035], [3.954, 6.67, 9.001], [5.661, 2.769, 12.624], [0.348, 0.364, 12.061], [7.539, 0.433, 5.53], [5.524, 9.154, 5.502], [1.379, 7.272, 11.838], [8.316, 4.594, 7.942], [3.536, 7.396, 14.418], [4.426, 3.384, 8.824], [4.242, 4.268, 16.199], [7.223, 4.278, 9.16], [1.735, 2.715, 10.702], [0.412, 2.685, 6.842], [1.203, 8.597, 7.488], [1.874, 0.763, 8.466], [1.94, 2.366, 6.425], [7.726, 7.745, 11.477], [8.139, 6.212, 11.299], [10.326, 4.081, 6.277], [7.068, 9.426, 5.972], [8.041, 10.284, 8.571], [0.317, 2.795, 8.47], [5.609, 8.449, 10.177], [1.203, 3.101, 12.239], [9.375, 7.399, 7.522], [2.1, 6.208, 7.071], [9.219, 7.242, 5.905], [4.06, 9.236, 6.231], [2.875, 1.327, 7.276], [10.328, 3.932, 12.182], [3.12, 4.274, 8.496], [8.546, 5.795, 5.58], [9.174, 4.301, 13.346], [6.52, 9.615, 12.611], [1.636, 7.568, 6.298], [4.127, 8.298, 15.621], [5.764, 4.244, 8.471], [8.041, 5.368, 12.679], [5.903, 2.3, 11.074], [8.265, 1.59, 6.407], [4.282, 8.254, 9.283], [0.518, 6.8, 10.541], [4.563, 3.127, 10.401], [7.765, 9.977, 10.114], [0.289, 7.352, 5.372], [3.415, 0.221, 6.232], [9.665, 6.042, 10.816], [3.098, 8.698, 10.33], [9.588, 9.929, 8.236], [7.188, 5.576, 10.151], [5.572, 0.776, 10.869], [9.732, 0.732, 17.735], [7.849, 1.303, 7.986], [10.303, 8.498, 8.285], [2.657, 5.803, 8.545], [1.488, 5.887, 9.647], [7.112, 9.356, 7.604], [8.732, 4.411, 6.398], [4.313, 8.902, 7.782], [8.168, 8.371, 5.37], [1.017, 1.764, 9.535], [1.74, 9.99, 12.06], [0.114, 8.176, 9.815], [4.19, 2.051, 7.922], [7.878, 3.098, 5.906], [4.466, 4.633, 18.149], [7.713, 8.504, 19.509], [0.773, 5.878, 20.011], [1.086, 2.922, 19.38], [0.828, 4.248, 23.629], [6.038, 6.046, 17.931], [4.329, 4.249, 23.629], [0.828, 9.498, 23.629], [9.58, 1.839, 21.62], [3.946, 2.867, 18.915], [9.67, 10.044, 12.71], [7.829, 9.497, 23.628], [7.84, 9.756, 17.143], [5.983, 7.505, 19.343], [4.48, 9.906, 16.891], [4.33, 9.497, 23.629], [2.627, 7.091, 19.525], [6.08, 9.815, 21.809], [6.077, 1.842, 21.62], [9.58, 9.814, 21.808], [7.524, 4.483, 16.245], [6.334, 3.549, 18.743], [0.7, 4.598, 18.357], [2.578, 8.347, 23.2], [4.326, 7.057, 23.567], [2.573, 5.597, 18.121], [9.58, 3.098, 23.202], [7.878, 0.675, 15.624], [4.33, 5.682, 22.099], [7.831, 4.248, 23.63], [7.832, 7.056, 23.57], [4.33, 1.808, 23.576], [9.457, 7.395, 19.42], [2.579, 4.566, 21.811], [4.694, 0.556, 15.37], [8.112, 8.525, 15.417], [9.58, 4.562, 21.807], [6.08, 3.097, 23.203], [9.58, 8.346, 23.2], [4.36, 0.587, 20.057], [0.829, 7.056, 23.573], [4.331, 0.435, 22.104], [2.573, 7.093, 21.615], [6.166, 8.641, 17.342], [0.83, 1.807, 23.575], [0.799, 0.475, 19.948], [7.807, 4.796, 18.124], [0.755, 9.788, 17.763], [2.581, 1.845, 21.621], [8.419, 2.973, 13.822], [9.725, 1.757, 19.472], [2.579, 3.099, 23.204], [1.119, 3.885, 16.551], [7.847, 1.044, 19.918], [2.617, 1.497, 19.474], [6.08, 4.565, 21.811], [6.08, 7.09, 21.617], [5.957, 1.701, 19.422], [7.898, 5.962, 19.916], [9.3, 3.43, 18.416], [6.073, 0.602, 17.786], [7.83, 0.432, 22.102], [0.829, 5.684, 22.099], [2.707, 0.222, 17.869], [1.023, 8.262, 19.123], [7.829, 1.806, 23.571], [0.831, 0.434, 22.103], [4.13, 8.318, 18.997], [7.832, 5.681, 22.1], [9.582, 7.09, 21.617], [6.079, 8.347, 23.199], [2.58, 9.818, 21.812], [6.392, 6.733, 15.569], [4.359, 0.346, 12.974], [4.435, 4.883, 12.098], [6.237, 2.645, 15.108], [1.069, 9.215, 16.029], [2.16, 6.618, 14.792], [8.08, 9.993, 13.942], [9.64, 5.984, 17.894], [4.622, 6.275, 13.978], [10.31, 7.209, 15.584], [2.4, 3.81, 13.113], [4.387, 5.879, 19.972], [0.831, 1.661, 12.946], [2.426, 4.589, 15.152], [9.978, 5.018, 14.534], [9.594, 2.644, 15.848], [9.459, 8.652, 17.742]]}, "structure_after_r2SCAN": {"cell_angstrom": [10.5, 10.5, 29.0], "elements": "Si O Si O O O O O O Si O O O O Si Si O Si O Si O O O O Si O Si Si O O Si O O Si Si Si O O O Si O Si O O O Si Si Si Si O O O O O O O O O O O Si Si O O Si O O Si O O O O Hf O O O O O O O O O O O Hf Hf Hf O Hf O O O O O Hf Hf O O Hf O Hf O O O Hf O O O O Hf Hf O O Hf O O O O Hf Hf O O Hf Hf O O Hf O O Hf O O O Hf Hf O O O Hf O Hf O Hf O Sr Sr Sr Sr O O In O O Sr O O O In O Sr O", "tags": "11101010110010101110000110000110000010011010110111100110111000100001110011112122211211121222111221212222121122212221211121121112211112211221222211111111111111111", "positions_angstrom": [[6.754, 9.127, 11.036], [0.089, 0.925, 10.49], [2.392, 8.618, 11.712], [9.895, 1.526, 6.299], [7.251, 2.884, 10.091], [2.95, 8.216, 5.577], [3.498, 8.457, 12.876], [3.954, 6.67, 9.001], [5.905, 2.573, 12.489], [0.459, 0.487, 12.024], [7.539, 0.433, 5.53], [5.524, 9.154, 5.502], [1.327, 7.382, 11.856], [8.316, 4.594, 7.942], [3.824, 7.438, 14.162], [4.426, 3.384, 8.824], [4.745, 4.244, 15.69], [7.24, 4.229, 9.144], [1.926, 2.67, 10.556], [0.412, 2.685, 6.842], [1.203, 8.597, 7.488], [1.874, 0.763, 8.466], [1.94, 2.366, 6.425], [7.648, 7.734, 11.447], [8.189, 6.246, 11.279], [10.326, 4.081, 6.277], [7.068, 9.426, 5.972], [8.041, 10.284, 8.571], [0.317, 2.795, 8.47], [5.587, 8.425, 10.136], [1.458, 3.199, 12.046], [9.375, 7.399, 7.522], [2.1, 6.208, 7.071], [9.219, 7.242, 5.905], [4.06, 9.236, 6.231], [2.875, 1.327, 7.276], [10.608, 4.07, 11.915], [3.12, 4.274, 8.496], [8.546, 5.795, 5.58], [9.524, 4.34, 13.196], [6.49, 9.612, 12.572], [1.636, 7.568, 6.298], [4.475, 8.284, 15.361], [5.764, 4.244, 8.471], [8.333, 5.479, 12.71], [6.013, 2.127, 10.933], [8.265, 1.59, 6.407], [4.259, 8.25, 9.26], [0.539, 6.852, 10.528], [4.648, 2.98, 10.358], [7.836, 9.917, 10.107], [0.289, 7.352, 5.372], [3.415, 0.221, 6.232], [9.648, 6.115, 10.641], [3.036, 8.705, 10.231], [9.588, 9.929, 8.236], [7.184, 5.436, 10.269], [5.678, 0.6, 10.695], [10.285, 0.662, 17.266], [7.849, 1.303, 7.986], [10.303, 8.498, 8.285], [2.657, 5.803, 8.545], [1.516, 5.92, 9.666], [7.112, 9.356, 7.604], [8.732, 4.411, 6.398], [4.313, 8.902, 7.782], [8.168, 8.371, 5.37], [1.05, 1.772, 9.497], [1.834, 10.102, 11.962], [0.157, 8.236, 9.81], [4.19, 2.051, 7.922], [7.878, 3.098, 5.906], [4.986, 4.592, 17.636], [8.251, 8.487, 18.94], [1.276, 5.822, 19.477], [1.562, 2.914, 18.958], [1.345, 4.204, 23.097], [6.525, 5.992, 17.45], [4.846, 4.204, 23.098], [1.346, 9.453, 23.098], [10.098, 1.795, 21.088], [4.484, 2.845, 18.453], [9.836, 10.165, 12.737], [8.346, 9.452, 23.097], [8.306, 9.654, 16.861], [6.504, 7.448, 18.843], [4.952, 9.839, 16.614], [4.847, 9.453, 23.098], [3.13, 7.013, 18.996], [6.597, 9.77, 21.278], [6.595, 1.797, 21.088], [10.097, 9.77, 21.277], [7.965, 4.674, 15.666], [6.869, 3.442, 18.017], [1.185, 4.508, 17.823], [3.096, 8.302, 22.668], [4.843, 7.012, 23.035], [3.064, 5.525, 17.575], [10.097, 3.053, 22.67], [8.301, 0.684, 15.415], [4.847, 5.638, 21.568], [8.348, 4.203, 23.098], [8.349, 7.011, 23.038], [4.848, 1.763, 23.045], [10.016, 7.313, 18.889], [3.096, 4.522, 21.279], [5.173, 0.516, 15.11], [8.472, 8.51, 15.091], [10.097, 4.517, 21.275], [6.597, 3.052, 22.671], [10.097, 8.302, 22.669], [4.848, 0.562, 19.538], [1.346, 7.011, 23.042], [4.848, 0.391, 21.572], [3.091, 7.048, 21.084], [6.617, 8.535, 16.949], [1.347, 1.762, 23.044], [1.314, 0.441, 19.434], [8.333, 4.778, 17.521], [1.272, 9.742, 17.254], [3.098, 1.8, 21.09], [8.798, 2.963, 13.534], [10.236, 1.732, 18.956], [3.096, 3.054, 22.672], [1.713, 3.549, 16.161], [8.364, 1.012, 19.401], [3.112, 1.495, 18.979], [6.598, 4.52, 21.28], [6.597, 7.046, 21.086], [6.458, 1.698, 18.94], [8.405, 5.928, 19.363], [9.801, 3.362, 17.829], [6.57, 0.461, 17.444], [8.348, 0.388, 21.57], [1.346, 5.64, 21.568], [3.176, 0.192, 17.407], [1.563, 8.2, 18.598], [8.347, 1.761, 23.04], [1.348, 0.39, 21.571], [4.62, 8.276, 18.544], [8.349, 5.637, 21.568], [10.1, 7.045, 21.086], [6.596, 8.303, 22.668], [3.098, 9.774, 21.281], [6.774, 6.746, 15.088], [4.364, 0.427, 12.933], [4.936, 4.82, 11.936], [6.715, 2.622, 14.904], [1.514, 9.319, 15.455], [2.512, 6.598, 14.594], [8.105, 10.029, 13.75], [10.18, 5.926, 17.356], [4.914, 6.401, 13.583], [10.667, 7.302, 15.032], [2.731, 3.854, 12.819], [4.886, 5.81, 19.446], [1.026, 1.806, 12.862], [2.834, 4.586, 14.836], [10.505, 4.925, 14.317], [10.312, 2.228, 15.267], [10.018, 8.569, 17.238]]}, "run_times": ["melt and quench of 2 cells with the learned potential PET-MAD, 64 runs (161 atoms): 3,834 to 8,552 s each on 4 vCPUs (AMD EPYC).", "r²SCAN relaxation, 128 runs (161 atoms): 103 to 1,333 s each on 16 vCPUs (AMD EPYC, Intel Xeon).", "HSE06 single point, 4 runs (161 atoms): 414 to 574 s each on 16 vCPUs (AMD EPYC)."]}